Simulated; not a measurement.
{"formula": "NiCoTe2", "space_group": "Ibam", "property": "one free layer's structure and bands, and the energy to peel it off the crystal", "method": {"name": "r²SCAN+rVV10", "program": "dft", "known_error": "Layers with moments or a Hubbard U are all but untested against measurement, and in our tests of r²SCAN+rVV10 on others its exfoliation energies lay within the wide scatter of measurements for three crystals and 35% under the one measurement for a fourth, and of gapless layers only graphene has been compared, whose work function it put 0.3 eV too low."}, "notes": ["The layer's values leave out spin–orbit coupling.", "The free layer keeps the order of spins that it has within the crystal, though the crystal as a whole is antiferromagnetic, and no other was tried.", "r²SCAN can give a metal moments that the real one lacks, so the layer's may be false, and so may the bands that it has with them.", "The shortest contact between the crystal's layers is Te–Te.", "The layer was relaxed with about 14 Å of vacuum between its images, keeping its symmetry, and wasn't tested for distortions or unstable vibrations. Its cell is converged to about 0.3% by its stress, with any steps made between relaxations in fixed cells.", "The space group and the ground state are the bulk crystal's, as are the sizes of the errors in the later notes, though their warnings about the method hold for the layer too.", "The remaining notes are on the crystal's structure and ground state.", "r²SCAN+rVV10 can give a metal moments that are too large, or that the real one lacks, and can choose the wrong order.", "r²SCAN puts the magnetic metals Cr, Fe and Co too low in energy beside many of their compounds, so this crystal's energy above the hull may be too high."], "caution": "The crystal's structure or ground state is in some doubt; see the notes after the results.", "structure": {"free_layer": {"layer_group_in_its_standard_setting": "pmaa", "cell": {"a": 5.169, "b": 5.277, "gamma": 90.0}, "columns": ["element", "x", "y", "height_Å", "moment_within_its_sphere_μB"], "atoms": [["Ni", 0.25, 0.0, 0.0, -0.43], ["Ni", 0.75, 0.0, 0.0, -0.43], ["Co", 0.25, 0.5, 0.0, -1.87], ["Co", 0.75, 0.5, 0.0, -1.87], ["Te", 0.0, 0.7511, -1.716, -0.05], ["Te", 0.5, 0.2489, -1.716, -0.05], ["Te", 0.0, 0.2489, 1.716, -0.05], ["Te", 0.5, 0.7511, 1.716, -0.05]], "relaxed_in": "r²SCAN+rVV10"}, "bulk_crystal": {"cell": {"a": 5.351, "b": 12.343, "c": 5.203}, "sites": [["Ni", "4a", 0, 0, 0.25], ["Co", "4b", 0.5, 0, 0.25], ["Te", "8j", 0.2521, 0.3633, 0]], "relaxed_in": "r²SCAN+rVV10", "starting_structure": "a calculated one from the Alexandria database"}}, "values": {"exfoliation_energy_meV_per_Å2": 30.2, "exfoliation_energy_meV_per_atom": 105, "layer_band_gap_eV": 0.0, "layer_states_at_fermi_level_per_eV_per_atom": 0.61, "layer_work_function_eV": 4.65, "layer_magnetic_order": "ferromagnetic", "layer_net_moment_μB_per_formula_unit": 2.59, "layer_thickness_between_outermost_nuclei_Å": 3.43, "layer_strain_when_freed_percent": {"least": -1.4, "greatest": -0.7}, "layer_spacing_in_the_crystal_Å": 6.17, "shortest_contact_between_layers_Å": 3.82}, "ground_state": {"method": "r²SCAN+rVV10", "program": "dft", "energy_above_hull_meV_per_atom": 113, "magnetic_order": "antiferromagnetic"}, "notes_on_the_results": {"notes": ["The remaining notes are on the crystal's structure and ground state.", "Another structure of this formula, one from the Materials Project in space group P-3m1, lies 10 meV per atom below the crystal.", "Against the structure on which the magnetic orders were first compared, the lowest one's relaxation strains the crystal by up to 3.0%."]}, "run_times": {"this_property": ["r²SCAN+rVV10 single point, 7 runs (spin-polarised): from 18 s (8 atoms, 121 k-points, cell with vacuum) to 4.2 min (16 atoms, 726 k-points) on 16 vCPUs (AMD EPYC), summing to 13 min.", "r²SCAN+rVV10 relaxation in a fixed cell, 4 runs (8 atoms, 121 k-points, spin-polarised, cell with vacuum): from 22 s (3 steps) to 31 s (4 steps) on 16 vCPUs (AMD EPYC), summing to 1.8 min.", "r²SCAN+rVV10 single point with band energies (8 atoms, 121 k-points, bands at 120 k-points, spin-polarised, cell with vacuum): 25 s on 16 vCPUs (AMD EPYC).", "Together these used 4.0 vCPU-hours."]}}